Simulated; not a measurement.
{"formula": "Y3Al5O12", "space_group": "Ia-3d", "property": "point defect", "of": {"defect": "Fe on Y's site"}, "method": {"name": "r²SCAN supercell at one k-point, searched from several starting structures in PBEsol, relaxed in VASP, given its energies by single points in our DFT code, corrected for its size, and set against HSE06's band edges, with VASP's changes of energy in a larger supercell of 160 atoms", "program": "VASP 6.6.1 for the supercells' structures, with our DFT code for their energies, our DFT code for the band edges and the permittivity, and pydefect 0.10.1 for the correction", "known_error": "Twenty-nine levels of Ti to Cu, nearly all in tetrahedral semiconductors, were 0.2 eV from measured ones on average, but both in gaps of over 3.5 eV were 0.8 too high; formation energies were 0.5 eV off for Schottky and Frenkel pairs, nearly all in halides, and a like calculation of neutral oxygen vacancies was 0.8 eV off; those tests had no larger supercell. This method failed a later check on 3d metals on a host atom's site, though it would have passed without the cases in Ge. It missed 8 of 35 measured levels, and we allowed at most a fifth. With each missed one put at a band edge, it was off by 19% of the gap on average, and a guess of mid-gap by 23%. That leaves out 10 more, which it hadn't been run for. Of the 19 in hosts other than Ge it missed 1, and was off by 10%, against that guess's 24%. All those tests but the oxygen vacancies' had VASP's energies for the supercells, and not our DFT code's. The cells weren't relaxed again in our DFT code, which would usually change the energies only slightly. A capture's relaxation and emission peak are more sensitive to that."}, "notes": ["The remaining notes are on the crystal's structure and ground state.", "The gap in r²SCAN is typically 20 to 30% too narrow, by our tests."], "caution": "Some of these results are doubtful; see the notes after them.", "values": {"host_band_gap_eV": 6.25, "stable_charges": null, "transition_levels": [{"charges": "+1/0", "above_valence_band_eV": null, "below_conduction_band_eV": null}, {"charges": "0/-1", "above_valence_band_eV": 3.54, "below_conduction_band_eV": 2.71}, {"charges": "-1/-2", "above_valence_band_eV": 5.96, "below_conduction_band_eV": 0.3}], "formation_energy_with_fermi_level_at_valence_band_top_eV": {"+1": null, "0": 1.38, "-1": 4.92, "-2": 10.88}, "formation_energy_with_fermi_level_in_mid_gap_eV": 1.38, "growth_for_these_energies": {"favours_the_defect": "most", "chemical_potentials_from_elements_at_0_K_eV": {"Fe": -2.57, "Y": -8.41}, "in_equilibrium_with": ["solid Al₂O₃ from the Materials Project", "solid Fe₂O₃ from the Materials Project"]}, "unpaired_electrons": {"+1": 4, "0": 5, "-1": 4, "-2": 3}, "capture_of_a_carrier": {"charge_before": -1, "captures": "hole", "zero_phonon_line_eV": 3.54, "relaxation_energy_eV": 0.94, "mean_phonon_energy_meV": 64, "huang_rhys_factor": 14.7, "classical_barrier_to_nonradiative_capture_eV": 1.8, "emission_peak_if_radiative_eV": 2.6, "emission_width_at_300_K_eV": 0.63}}, "structure": {"cell": {"a": 12.01}, "sites": [["Y", "24c", 0.125, 0, 0.25], ["Al", "16a", 0, 0, 0], ["Al", "24d", 0.375, 0, 0.25], ["O", "96h", 0.0307, 0.0504, 0.6489]], "relaxed_in": "r²SCAN", "starting_structure": "a measured one from the Crystallography Open Database"}, "ground_state": {"method": "r²SCAN", "program": "our DFT code", "energy_above_hull_meV_per_atom": 0, "magnetic_order": "none"}, "notes_on_the_results": {"notes": ["Charges from +3 to −3 were calculated, in a supercell of 80 atoms whose images lie 10.4 Å apart. There, at one mean-value k-point, away from Γ, VASP relaxed 49 defect structures with PBEsol, and then, with r²SCAN, the best at each charge that the defect held. A relaxation stops, often at its first step in the second functional, once it is predicted to gain under 4 meV more in the first or 8 meV in the second, and that gain is counted. One that runs out of steps may have up to 50 meV left. The size correction (after Kumagai and Oba) uses a static permittivity of 11.1.", "Aligned by the mean electrostatic potential, HSE06's valence-band top lies 0.84 eV below r²SCAN's, and its conduction-band bottom 0.31 eV above r²SCAN's, whose gap is 5.11 eV with the supercell's settings. Unless it is said below, a deep level stays put while those edges move, so its depth changes by that edge's shift.", "The formation energies and levels are from single points in our DFT code with r²SCAN, at the same k-point, on the structures that VASP relaxed: the perfect cell's and the defect's at charges of +3, +2, +1, 0, −1, −2 and −3. The elements' energies are our DFT code's too, as the chemical potentials are. The structures, the spins, the orbitals that decide which states count, the changes in the larger supercell and the relaxation that follows a capture are VASP's. So are r²SCAN's own gap and band edges above, and the energy by which the perfect crystal traps a carrier, which therefore compares only roughly with the energies here.", "With r²SCAN, VASP also relaxed the states that are stable or nearly so in a larger supercell, of 160 atoms whose images lie 12.0 Å apart, and corrected them likewise. That changed their energies by −0.12 eV at +2, −0.04 eV at +1, −0.01 eV at 0, −0.01 eV at −1 and −0.34 eV at −2. The results include those changes, while the structures, the relaxation that follows a capture and the energy of any state that wasn't run there are the first cell's. Counting from the valence-band top, the first cell alone gave (+3/+1) at 0.23 eV; (+1/0) at 0.98 eV; (0/−1) at 3.55 eV. Not all of that is settled. A still larger cell might move (−1/−2) by up to as much again, either way.", "Not every state passed its checks in the larger supercell: at a charge of +3, not every run there finished and came to rest. So that cell gives no settled energy at a charge of +3. Any figure for that charge is only rough, and takes its change from the nearest states that passed, as −0.12 eV at +3. That leaves the list of stable charges and the level (+3/+1) unsettled.", "The structure changes from the first supercell to the larger, by about 0.4 Å at a charge of −2. So the energy at such a charge is that of the new form, while any structure that is described for it is the first cell's, which a larger crystal may not have.", "It isn't clear whether one of its orbitals shifts with a band edge from r²SCAN to HSE06, which leaves its level (+3/+1) unsettled.", "At a charge of −1, with four unpaired electrons and 94% of the atoms' spin on one Fe, it has 6 O at 2.19 to 2.37 Å, where Y had 8 O at 2.31 to 2.44 Å (of which 2 O are now 2.70 to 2.79 Å away). At a charge of −2, with three unpaired electrons and 90% of the atoms' spin on one Fe, it has 4 O at 2.03 to 2.16 Å, where Y had 8 O at 2.31 to 2.44 Å (of which 4 O are now 3.02 to 3.18 Å away), and lies 0.9 Å off the site. At a charge of 0, with five unpaired electrons and 85% of the atoms' spin on one Fe, it has 6 O at 2.11 to 2.25 Å, where Y had 8 O at 2.31 to 2.44 Å (of which 2 O are now 2.89 Å away), and lies 0.4 Å off the site. At a charge of +1, with four unpaired electrons and 89% of the atoms' spin on one Fe, it has 6 O at 1.96 to 2.21 Å, where Y had 8 O at 2.31 to 2.44 Å (of which 2 O are now 2.97 Å away), and lies 0.5 Å off the site. At a charge of +3, with four unpaired electrons and 73% of the atoms' spin on one Fe, it has 6 O at 1.90 to 2.16 Å, where Y had 8 O at 2.31 to 2.44 Å (of which 2 O are now 3.16 Å away), and lies 0.6 Å off the site.", "At a charge of −1 the defect can capture a hole from the valence-band top, which frees 3.54 eV. The atoms then move, by 1.9 amu^½ Å in mass-weighted distance, and give 0.94 eV to phonons, so the emission peaks at 2.60 eV. Of that relaxation, 0.42 eV is the correction for the cell's size, mostly for the ions' polarisation beyond it. The motion and its forces are only those within the cell. By the forces that set off that motion, the phonons' mean energy is 64 meV, and so the Huang–Rhys factor is 15. That makes the band 0.58 eV wide at half its height in the cold, and 0.63 eV at 300 K. The two states' parabolas cross 1.8 eV up, which is the classical barrier to capture without light. Any error in HSE06's gap passes into these energies. Stiff modes rule the phonons' mean energy, so the Huang–Rhys factor is a lower bound. This isn't the light of a transition within Fe's own d or f shells, which wasn't calculated. The hole is taken from its band's edge, though by this method it first traps itself in this crystal, by 0.69 eV, which would lower the zero-phonon line by as much. In our tests in GaN, this method's emission peaks were 0.15 to 0.9 eV too low.", "At a charge of −3 at least one starting structure didn't settle, or rearranged the whole cell, and is left out. Where Fe has a partly filled d or f shell, its levels are less sure, since r²SCAN misplaces such a shell. That near the conduction-band bottom, and at so high a charge, (−1/−2) may not lie in the gap at all, given the error of the correction for the cell's size.", "This method gives each carrier all of its band edge's move from r²SCAN to HSE06, or none of it, though a carrier may really take a part. Carriers that several atoms near the defect share, or that spread widely only in the larger supercell, are given none, which may leave the calculated state too low at a charge of +3, +2 and +1. Carriers in a wide orbital are given all of it, which raises the calculated state by 0.8 eV at a charge of +2, and may be too much. So the energy at a charge of +3, +2 or +1 turns on that, and isn't settled. That leaves the list of stable charges and the levels (+3/+1) and (+1/0) unsettled.", "The energy at a charge of +3 turns on whether one of its orbitals shifts with a band edge from r²SCAN to HSE06, so neither that nor its levels are settled. The charge +2 misses being stable by 0.53 eV. But its hole is taken to move with the valence-band top from r²SCAN to HSE06, which adds 0.84 eV, while those at +3 aren't, in much the same structure. So it may be stable, and its energy and levels aren't settled. Whether a charge more positive than +1 is stable isn't known, since that turns on an energy that this method can't give.", "These numbers aren't settled, and are only for information. The charges that came out stable are +3, +1, 0, −1 and −2. With the Fermi level at the valence-band top, the formation energy came out at −0.18 eV at a charge of +3, 0.62 eV at +2 and 0.36 eV at +1. Counted from the valence-band top, the runs put the level (+3/+1) at 0.27 eV and the level (+1/0) at 1.02 eV.", "With the Fermi level at the valence-band top, the formation energy is 19.09 eV at a charge of −3. By these runs that charge is never stable, and in a larger cell the defect may not keep it.", "O₂ is taken as no richer than at 1000 K and 1 bar, and all else is at 0 K. With the Fermi level less than 1.33 eV below the conduction-band bottom its energy is below zero, so it would form until it had pushed the Fermi level back.", "The level (−1/−2) lies inside r²SCAN's own conduction band, and would leave the gap if it moved with that edge to HSE06's. By this method, the last electron at a charge of −2 is bound hardly more deeply, if at all, than one that traps itself in the perfect crystal, which gains perhaps 0.25 eV with its self-interaction avoided. So it may belong or pass to the host, and that charge may not be stable. Only the nearest neighbours are listed, so longer bonds may be left out. HSE06 often makes so wide a gap too narrow, by a few tenths of an eV or, in the widest, by over 2 eV, so levels may lie further from one edge or both than is given, and one just inside the true gap may be missed. The edges' error also passes into the formation energies of charged states, and of those with a shallow or localised carrier."]}, "run_times": {"this_property": ["Our DFT code, r²SCAN single point (80 atoms, 3×3×3 k-mesh): 9 s on 16 vCPUs (AMD EPYC).", "Our DFT code, r²SCAN single point, 8 runs (80 atoms, 1 k-point): from 14 s to 2.4 min (spin-polarised, charged cell) on 4 vCPUs (Intel Xeon), summing to 6.6 min.", "Our DFT code, HSE06 single point with band energies (80 atoms, 2×2×2 k-mesh, bands at 1 k-point): 2.5 min on 32 vCPUs (AMD EPYC).", "Our DFT code, r²SCAN single point with band energies (80 atoms, 3×3×3 k-mesh, bands at 4 k-points): 14 s on 16 vCPUs (AMD EPYC).", "Our DFT code, r²SCAN DFPT Γ-point phonons, permittivity and Born charges with their ground state (80 atoms, 3×3×3 k-mesh, further k-points of its own for the field's response): 4.8 min on 16 vCPUs (AMD EPYC).", "pydefect, finite-size charge corrections, 56 runs: 2 to 4 s each on 4 vCPUs, summing to 2.2 min.", "Its runs, timed or not, include those on the perfect crystal, and any on an element, but not those behind its hull of competing phases."]}}